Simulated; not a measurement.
{"formula": "SbAs3Te6", "space_group": "P2_1/m", "property": "effective masses", "method": {"name": "r²SCAN+rVV10 without spin–orbit coupling or phonons, as the bare bands' conductivity masses, averaged over each edge's carriers at 300 K", "program": "The DFT code and BoltzTraP2 26.3.1", "known_error": "In our tests against HSE06 with spin–orbit coupling, r²SCAN's mean masses were 8% off for the electrons of 12 semiconductors and 13% off for the holes of nine, which were mostly too light."}, "notes": ["A carrier's mass is the harmonic mean over directions.", "The distance to the next band is the least at one k-point, among the states within 0.1 eV of the edge.", "Spin–orbit coupling on its heavy atoms can change the masses markedly.", "Coordinates of k are in the reciprocal axes of the conventional cell.", "The remaining notes are on the crystal's structure and ground state.", "Without spin–orbit coupling, a narrow gap in r²SCAN+rVV10 of a compound of Sb, Te, Hg or Tl can be too wide as well as too narrow."], "caution": "The crystal's structure or ground state is in some doubt; see the notes after the results.", "values": {"electron_mass_mₑ": 0.25, "electron_masses_by_direction_mₑ": {"along b": 0.14, "along [101]": 0.34, "at 4° from [10−1]": 0.5}, "electron_density_of_states_mass_mₑ": 0.42, "effective_density_of_conduction_states_at_300_K_per_cm3": 6.9e+18, "conduction_bottom_at": "near k = (0.07, 0, −0.28)", "distance_to_the_next_conduction_band_eV": 0.19, "hole_mass_mₑ": 0.47, "hole_masses_by_direction_mₑ": {"at 3° from a": 0.28, "along b": 0.45, "at 3° from the normal to the ab plane": 1.7}, "hole_density_of_states_mass_mₑ": 0.93, "effective_density_of_valence_states_at_300_K_per_cm3": 2.2e+19, "valence_top_at": "near k = (0.49, 0.15, −0.43)", "distance_to_the_next_valence_band_eV": 0.09}, "structure": {"cell": {"a": 12.136, "b": 4.08, "c": 13.205, "beta": 106.78}, "sites": [["Sb", "2e", 0.1647, 0.25, 0.4679], ["As", "2e", 0.363, 0.25, 0.9466], ["As", "2e", 0.583, 0.25, 0.6301], ["As", "2e", 0.9167, 0.25, 0.1557], ["Te", "2e", -0.0016, 0.25, 0.6368], ["Te", "2e", 0.1361, 0.25, 0.9863], ["Te", "2e", 0.2552, 0.25, 0.2878], ["Te", "2e", 0.5699, 0.25, 0.8961], ["Te", "2e", 0.612, 0.25, 0.4407], ["Te", "2e", 0.7276, 0.25, 0.214]], "relaxed_in": "r²SCAN+rVV10", "starting_structure": "a calculated one from the Alexandria database"}, "ground_state": {"method": "r²SCAN+rVV10", "program": "dft", "energy_above_hull_meV_per_atom": 31, "magnetic_order": "none"}, "notes_on_the_results": {"notes": ["The remaining notes are on the crystal's structure and ground state.", "The ground state's band edges weren't searched for again with spin–orbit coupling, so its gap with that may be too wide."]}, "run_times": {"this_property": ["r²SCAN+rVV10 single point with band energies, 7 runs (20 atoms, 42 k-points): from 11 s (bands at 2 k-points) to 1.8 min (bands at 320 k-points) on 16 vCPUs (AMD EPYC), summing to 6.8 min.", "BoltzTraP2, band interpolation and Boltzmann transport (20 atoms, 8 bands, 642 irreducible k-points): 18 s on 4 vCPUs (AMD EPYC).", "Together these used 1.8 vCPU-hours."]}}